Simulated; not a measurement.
{"material": "amorphous SiO₂/largely crystalline HfO₂ with an oxide layer of 75% Ti and 25% Tb", "family": "dipole layers between amorphous silica and largely crystalline hafnia", "design": {"dopant": "Tb", "codopant": "Ti", "share": 75}, "added_cations_1e14_per_cm2": {"Tb": 1.81, "Ti": 5.44}, "method": "Learned potentials made this structure. NEP89 quenched the two films, and PET-MAD relaxed them, and then, with every mass set to 25 u, melted the middle of the stack at 5000 K, held it at 3200 K for 4.5 ps, cooled it to 1400 K in 9 ps and then to 100 K, and relaxed it. r²SCAN in our DFT code at 500 eV (PAW, Γ point, dipole correction) then relaxed it for up to 12 steps, towards 0.12 eV/Å. Atoms tagged 0 stayed where the potentials put them, and those tagged 2 moved as one body. The undoped stacks' and crystalline oxides' values were calculated beforehand in our DFT code, with the same PAW files. A threshold shift is the vacuum step of a blank, which is the same stack with a layer of HfO₂, less this stack's. The learned potential is poor for open 4f shells, so it melted Y in place of Tb, and only the DFT relaxation tells the two apart. There Tb is trivalent, with its 4f electrons held in the core, so their levels are left out of the gap.", "check_against_measurements": "This method missed its check: for six elements, differences between mean shifts were 0.32 V off, where 0.25 was allowed and predicting no change gives 0.44. That supports a large change's direction, and not its size. The other quantities are unchecked. No measured shift was compared for Tb. Measured with Ti alone, in other stacks: about +0.25 V for 1 nm of its oxide (Maeng et al., Applied Physics Letters 96, 082905, 2010).", "limits": "There is no silicon channel, gate metal or fixed charge, and the layer was put at the interface by hand. The potentials have no explicit long-range electrostatics. PET-MAD's energies favour large dipoles more than r²SCAN's do, so it probably exaggerates differences between layers. The slab's free faces can set its gap. The melt's height is fixed by an assumed volume for each oxide, which the added thickness mostly repeats.", "note": "This is one small glass. Its step scatters from glass to glass by 0.6 to 1.2 V, depending on the layer, so only the mean of many is a prediction. A state's shares are as our DFT code divides it among the atoms, and another division would give other shares.", "caution": "Some of these results are doubtful; see the notes after them.", "zero_of_the_shifts": "The blank only adds HfO₂ to HfO₂, which should shift nothing, yet its vacuum step lies 0.26 ± 0.05 V from that of the stack with no layer, for an unknown cause. So the zero of these shifts is unsure by about that much, and those from the blank were mostly more negative than the measured ones. This layer's mean shift is negative from the blank and positive from the stack with no layer, so the calculation doesn't show which way it moves a threshold.", "threshold_shift_of_all_cells_V": {"mean": -0.127, "standard_error": 0.06, "cells": 128, "mean_from_the_stack_with_no_layer": 0.138}, "r2SCAN": {"vacuum_step_hafnia_less_silica_eV": -0.371, "slab_gap_eV": 3.12, "highest_filled_state_shares": {"O": 0.96, "Si": 0.0, "Hf": 0.01, "Ti": 0.03, "Tb": 0.0}, "lowest_empty_state_shares": {"O": 0.16, "Si": 0.0, "Hf": 0.01, "Ti": 0.82, "Tb": 0.0}, "threshold_shift_V": -0.684, "largest_force_left_eV_per_angstrom": 0.073, "dopants": {"Tb": {"effective_coordination_number": 5.79, "oxygen_bond_angstrom": 2.276, "share_of_its_oxygens_on_Si": 0.1, "share_of_its_oxygens_on_Hf": 0.7}, "Ti": {"effective_coordination_number": 4.08, "oxygen_bond_angstrom": 1.865, "share_of_its_oxygens_on_Si": 0.1, "share_of_its_oxygens_on_Hf": 0.5}}, "Si_O_Si_bridges": 47, "oxygens_on_one_Si": 2, "O_O_bonds": 0}, "structure_from_the_learned_potentials": {"cell_angstrom": [10.5, 10.5, 29.0], "elements": "O Si O O O Si Si Si Si O O Si O O Si O O Si O O O Si O O O O O Si Si Si O O O O O Si O Si O Si O O O Si Si O O O Si Si O O Si O Si O O O O O O Si O O Si O O O O O O Si Hf O O Hf O Hf O Hf O O Hf O Hf O O O O O Hf Hf Hf O O Hf O O O Hf O Hf O Hf O O O O Hf Hf Hf Hf O Hf O O O Hf O O O O O Hf O Hf O O O O Hf O O O O Hf O O O O O Hf O O O O Ti Tb Ti Ti O O Ti Ti O O Tb O Ti O O O O O O O O", "tags": "00010110100001111010110111100011010001011100000110011110100001100101011122221121112222111111222122112222111122111222211221212211111221112122221111111111111111111111111", "positions_angstrom": [[9.705, 2.914, 5.237], [5.353, 4.503, 6.648], [2.316, 9.972, 5.762], [6.353, 3.601, 10.451], [0.91, 6.389, 7.577], [10.348, 6.378, 10.922], [5.104, 0.09, 11.66], [0.956, 6.766, 5.978], [1.594, 7.05, 12.784], [6.154, 0.969, 7.843], [7.594, 1.298, 5.675], [10.492, 2.656, 8.387], [0.578, 3.699, 7.292], [7.553, 8.383, 10.78], [5.036, 2.748, 10.816], [1.104, 6.9, 9.99], [2.115, 9.97, 10.151], [9.18, 1.547, 6.013], [5.255, 10.114, 10.098], [6.654, 5.392, 6.268], [1.589, 3.242, 11.359], [2.211, 9.816, 11.766], [1.204, 1.643, 8.765], [0.842, 10.417, 12.418], [7.905, 8.373, 13.698], [5.552, 1.626, 11.848], [6.04, 9.646, 12.566], [7.882, 5.614, 7.274], [3.874, 9.891, 6.298], [2.011, 6.292, 8.763], [0.077, 7.321, 12.206], [6.36, 6.259, 9.912], [5.508, 2.968, 6.131], [2.311, 5.701, 12.208], [10.183, 0.298, 5.664], [0.75, 9.684, 6.227], [4.953, 0.424, 5.595], [7.672, 7.195, 9.638], [9.308, 1.839, 7.612], [2.607, 4.486, 11.144], [10.121, 0.138, 10.125], [4.045, 3.848, 11.442], [0.666, 5.363, 5.155], [6.073, 1.426, 6.277], [3.725, 6.947, 6.46], [9.153, 5.271, 6.429], [5.13, 4.514, 8.269], [2.501, 4.945, 9.575], [10.484, 3.377, 11.229], [10.303, 4.247, 5.97], [4.221, 5.457, 6.003], [9.948, 3.348, 9.704], [0.955, 0.091, 9.186], [8.613, 10.328, 12.192], [6.334, 4.735, 9.335], [3.804, 10.355, 7.862], [9.848, 2.104, 11.991], [2.442, 7.147, 5.524], [4.506, 8.368, 6.223], [0.769, 9.697, 7.86], [0.193, 8.203, 5.761], [7.576, 9.093, 12.291], [4.365, 1.477, 14.89], [7.91, 7.113, 7.924], [4.909, 0.551, 8.812], [2.464, 8.334, 12.35], [7.689, 4.542, 8.495], [4.399, 1.944, 9.537], [3.37, 6.848, 8.057], [3.587, 0.03, 12.249], [9.043, 6.503, 10.056], [9.97, 0.504, 11.71], [0.944, 6.496, 23.406], [0.936, 2.494, 21.838], [0.944, 5.019, 22.023], [4.442, 1.242, 23.419], [9.72, 1.132, 19.849], [2.75, 10.197, 18.466], [2.694, 5.345, 23.839], [9.515, 4.731, 18.206], [4.707, 3.562, 18.134], [9.465, 8.758, 16.167], [6.192, 3.905, 22.312], [6.194, 0.094, 23.845], [0.941, 1.239, 23.418], [7.94, 10.272, 22.024], [7.802, 0.885, 18.011], [2.805, 3.63, 20.069], [2.683, 8.879, 20.178], [4.418, 8.825, 18.305], [4.484, 9.997, 15.292], [4.466, 2.194, 19.724], [7.943, 6.495, 23.409], [4.439, 7.742, 21.831], [0.942, 10.274, 22.017], [6.259, 4.878, 18.652], [2.691, 2.536, 23.793], [7.938, 2.495, 21.833], [7.828, 3.526, 18.251], [0.936, 2.307, 19.685], [6.195, 7.785, 23.786], [7.942, 1.243, 23.417], [4.443, 10.27, 22.03], [2.692, 3.903, 22.317], [9.643, 3.635, 20.15], [6.22, 1.064, 19.975], [1.094, 8.782, 18.04], [6.138, 6.33, 20.053], [6.192, 9.157, 22.314], [9.691, 9.16, 22.303], [6.122, 10.065, 18.509], [2.874, 4.613, 18.135], [4.466, 0.844, 18.145], [4.443, 6.49, 23.414], [2.686, 7.788, 23.784], [9.685, 2.539, 23.795], [7.938, 7.745, 21.824], [1.001, 7.571, 19.71], [2.889, 9.934, 16.382], [9.693, 5.35, 23.837], [4.442, 5.019, 22.024], [4.745, 6.136, 17.861], [9.693, 7.79, 23.774], [4.415, 7.435, 19.695], [4.439, 2.491, 21.834], [2.691, 9.156, 22.309], [4.769, 4.779, 15.421], [10.01, 5.584, 16.461], [9.965, 6.322, 19.452], [6.177, 8.84, 20.194], [7.968, 7.463, 19.678], [9.694, 0.095, 23.834], [6.193, 5.343, 23.837], [9.709, 8.789, 20.144], [1.335, 7.033, 14.381], [7.978, 2.182, 19.769], [2.688, 0.093, 23.838], [6.682, 7.208, 15.866], [7.942, 5.022, 22.021], [0.945, 7.744, 21.82], [6.189, 2.536, 23.788], [9.69, 3.907, 22.318], [2.629, 6.333, 19.474], [2.68, 1.113, 19.969], [7.858, 6.02, 18.228], [6.42, 2.649, 16.115], [0.982, 5.44, 15.499], [9.671, 10.057, 18.29], [7.977, 1.767, 16.342], [5.018, 6.588, 15.918], [2.262, 5.844, 16.68], [9.642, 2.578, 16.598], [4.599, 2.966, 15.927], [7.781, 8.838, 15.526], [6.176, 3.606, 20.239], [1.088, 1.027, 17.986], [1.029, 9.058, 15.617], [7.783, 8.802, 18.236], [0.979, 2.226, 16.179], [4.22, 7.967, 15.003], [6.088, 9.773, 16.353], [2.818, 2.941, 16.72], [8.113, 0.302, 15.334], [0.934, 3.845, 18.273], [1.033, 3.739, 14.982], [0.854, 0.744, 15.278], [10.194, 4.909, 11.644]]}, "structure_after_r2SCAN": {"cell_angstrom": [10.5, 10.5, 29.0], "elements": "O Si O O O Si Si Si Si O O Si O O Si O O Si O O O Si O O O O O Si Si Si O O O O O Si O Si O Si O O O Si Si O O O Si Si O O Si O Si O O O O O O Si O O Si O O O O O O Si Hf O O Hf O Hf O Hf O O Hf O Hf O O O O O Hf Hf Hf O O Hf O O O Hf O Hf O Hf O O O O Hf Hf Hf Hf O Hf O O O Hf O O O O O Hf O Hf O O O O Hf O O O O Hf O O O O O Hf O O O O Ti Tb Ti Ti O O Ti Ti O O Tb O Ti O O O O O O O O", "tags": "00010110100001111010110111100011010001011100000110011110100001100101011122221121112222111111222122112222111122111222211221212211111221112122221111111111111111111111111", "positions_angstrom": [[9.705, 2.914, 5.237], [5.353, 4.503, 6.648], [2.316, 9.972, 5.762], [6.397, 3.558, 10.429], [0.91, 6.389, 7.577], [10.37, 6.366, 10.963], [5.08, 0.065, 11.662], [0.956, 6.766, 5.978], [1.766, 6.937, 12.7], [6.154, 0.969, 7.843], [7.594, 1.298, 5.675], [10.492, 2.656, 8.387], [0.578, 3.699, 7.292], [7.506, 8.468, 10.612], [5.089, 2.699, 10.796], [1.106, 6.883, 9.988], [2.045, 9.904, 10.169], [9.18, 1.547, 6.013], [5.246, 10.105, 10.094], [6.654, 5.392, 6.268], [1.593, 3.21, 11.28], [2.153, 9.845, 11.802], [1.204, 1.643, 8.765], [0.746, 10.422, 12.352], [8.046, 8.203, 13.413], [5.604, 1.578, 11.824], [6.008, 9.532, 12.544], [7.882, 5.614, 7.274], [3.874, 9.891, 6.298], [2.011, 6.292, 8.763], [0.215, 7.24, 12.275], [6.382, 6.234, 9.922], [5.508, 2.968, 6.131], [2.474, 5.708, 11.933], [10.183, 0.298, 5.664], [0.75, 9.684, 6.227], [4.953, 0.424, 5.595], [7.675, 7.19, 9.614], [9.308, 1.839, 7.612], [2.644, 4.402, 10.986], [10.059, 0.18, 10.069], [4.072, 3.798, 11.355], [0.666, 5.363, 5.155], [6.073, 1.426, 6.277], [3.725, 6.947, 6.46], [9.153, 5.271, 6.429], [5.13, 4.514, 8.269], [2.465, 4.866, 9.432], [10.485, 3.368, 11.207], [10.303, 4.247, 5.97], [4.221, 5.457, 6.003], [9.936, 3.367, 9.687], [0.93, 0.088, 9.192], [8.483, 10.403, 12.074], [6.338, 4.716, 9.341], [3.804, 10.355, 7.862], [9.817, 2.123, 11.974], [2.442, 7.147, 5.524], [4.506, 8.368, 6.223], [0.769, 9.697, 7.86], [0.193, 8.203, 5.761], [7.59, 9.062, 12.154], [5.322, 0.893, 14.627], [7.91, 7.113, 7.924], [4.909, 0.551, 8.812], [2.466, 8.394, 12.508], [7.689, 4.542, 8.495], [4.405, 1.937, 9.519], [3.37, 6.848, 8.057], [3.549, 0.078, 12.164], [9.04, 6.552, 10.147], [9.893, 0.526, 11.66], [1.902, 5.807, 23.092], [1.894, 1.804, 21.524], [1.902, 4.33, 21.708], [5.4, 0.553, 23.104], [10.664, 0.493, 19.533], [3.718, 9.57, 18.166], [3.652, 4.656, 23.524], [10.461, 4.083, 17.946], [5.636, 2.931, 17.793], [10.321, 8.313, 15.767], [7.149, 3.216, 21.998], [7.152, -0.596, 23.53], [1.898, 0.55, 23.104], [8.898, 9.583, 21.71], [8.712, 0.27, 17.713], [3.768, 2.983, 19.745], [3.628, 8.22, 19.864], [5.375, 8.196, 18.022], [5.443, 9.396, 14.917], [5.414, 1.566, 19.419], [8.9, 5.806, 23.094], [5.396, 7.053, 21.516], [1.9, 9.585, 21.702], [7.199, 4.242, 18.313], [3.649, 1.846, 23.478], [8.895, 1.806, 21.518], [8.779, 2.878, 17.933], [1.89, 1.648, 19.367], [7.152, 7.096, 23.472], [8.899, 0.554, 23.102], [5.401, 9.581, 21.715], [3.65, 3.214, 22.002], [10.586, 2.98, 19.843], [7.169, 0.41, 19.709], [2.038, 8.157, 17.719], [7.067, 5.668, 19.722], [7.15, 8.468, 22.0], [10.649, 8.47, 21.988], [7.062, 9.438, 18.241], [3.798, 3.996, 17.815], [5.424, 0.226, 17.878], [5.4, 5.8, 23.099], [3.644, 7.099, 23.469], [10.642, 1.85, 23.48], [8.896, 7.056, 21.509], [1.945, 6.939, 19.401], [3.908, 9.366, 16.092], [10.651, 4.661, 23.522], [5.399, 4.33, 21.709], [5.663, 5.51, 17.536], [10.65, 7.101, 23.459], [5.35, 6.78, 19.375], [5.396, 1.802, 21.519], [3.648, 8.467, 21.994], [5.649, 4.204, 15.074], [10.873, 4.898, 16.174], [10.927, 5.681, 19.143], [7.156, 8.169, 19.879], [8.902, 6.831, 19.353], [10.651, -0.594, 23.52], [7.15, 4.654, 23.522], [10.647, 8.142, 19.813], [1.842, 6.574, 14.252], [8.913, 1.537, 19.462], [3.645, -0.596, 23.523], [7.58, 6.634, 15.55], [8.899, 4.333, 21.707], [1.902, 7.055, 21.506], [7.147, 1.847, 23.473], [10.648, 3.218, 22.003], [3.557, 5.695, 19.14], [3.621, 0.468, 19.669], [8.807, 5.38, 17.935], [7.369, 2.192, 15.815], [1.828, 4.837, 15.205], [10.604, 9.447, 17.973], [8.891, 1.245, 16.089], [5.917, 5.999, 15.596], [3.139, 5.214, 16.355], [10.609, 1.912, 16.317], [5.54, 2.404, 15.636], [8.58, 8.36, 15.284], [7.124, 2.959, 19.902], [2.048, 0.39, 17.655], [1.998, 8.525, 15.415], [8.713, 8.164, 17.878], [1.942, 1.64, 15.84], [5.056, 7.344, 14.712], [6.964, 9.193, 16.092], [3.737, 2.361, 16.386], [8.92, -0.176, 15.035], [1.88, 3.21, 17.986], [1.911, 3.145, 14.636], [1.88, 0.175, 14.9], [10.224, 4.89, 11.654]]}, "notes_on_the_results": {"known_limit": "Where our DFT code holds a lanthanide's 4f shell in the core, it uses pslibrary's PAW files with an added f projector. That projector was set by agreement with VASP, so a repeat in VASP isn't wholly independent. "}, "run_times": ["melt and quench of 2 cells with the learned potential PET-MAD, 64 runs (167 atoms): 2,082 to 5,155 s each on 4 vCPUs (AMD EPYC, Intel Xeon).", "r²SCAN relaxation in our DFT code, 128 runs (167 atoms): 120 to 1,335 s each on 16 vCPUs (AMD EPYC, Intel Xeon).", "HSE06 single point in our DFT code, 4 runs (167 atoms): 457 to 1,070 s each on 16 vCPUs (AMD EPYC, Intel Xeon)."]}